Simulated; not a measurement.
{"series": "Loss of NEt2 from Hf(NEt2)ₙCp₄₋ₙ as a radical, in the gas", "what_changes": "the number of NEt2 ligands, n", "about": "These values are gathered from the members' own records, and the series may have further members that aren't given here. A pair of members is compared in the methods that have both. The methods disagree on it if two put it in opposite orders, each by more than any stated margin, and it's otherwise too close to tell if one is within that margin. Signs are counted likewise. A percentage is null where the mean size is within the margin. Agreement between methods doesn't show that they're right.", "quantities": [{"quantity": "the reaction's enthalpy at 298 K, in kJ/mol", "methods_and_checks": ["Single points, in Gaussian bases, on PBE0-D3(BJ) structures, with shared vibrational and spin–orbit terms. CCSD(T) is in a triple-zeta basis, with MP2's correction to quadruple zeta. A member may never have been made. The check that follows covers only the members that are marked as within it. On 30 measured transition metals' bond enthalpies (nearly all to F, Cl or methyl, and none of them to Zr or Hf), ωB97M-V is off by a mean of 18 kJ/mol (4.8%), and passes the marks that were set beforehand."], "members": [{"member": "HfCp2(NEt2)2", "ωB97M-V": 303.8, "PBE0-D3(BJ)": 283.5, "r²SCAN-D4": 274.9, "ωB97M(2)": 310.3}, {"member": "HfCp(NEt2)3", "ωB97M-V": 372.7, "PBE0-D3(BJ)": 351.3, "r²SCAN-D4": 341.3, "ωB97M(2)": 379.1}, {"member": "Hf(NEt2)4", "ωB97M-V": 398.0, "PBE0-D3(BJ)": 375.1, "r²SCAN-D4": 360.0, "ωB97M(2)": 397.2}], "agreement": {"margin": 4.0, "all methods": {"on_each_member's_sign": {"agree": 3, "disagree": 0}, "on_each_pair's_order": {"agree": 3, "disagree": 0}}, "PBE0-D3(BJ) against ωB97M-V": {"on_each_member's_sign": {"agree": 3, "disagree": 0}, "on_each_pair's_order": {"agree": 3, "disagree": 0}, "mean_difference": -21.5, "mean_absolute_difference_as_percent_of_the_mean_size": 6.0, "mean_absolute_difference_in_changes_between_members_as_percent_of_their_mean_size": 2.8}, "r²SCAN-D4 against ωB97M-V": {"on_each_member's_sign": {"agree": 3, "disagree": 0}, "on_each_pair's_order": {"agree": 3, "disagree": 0}, "mean_difference": -32.8, "mean_absolute_difference_as_percent_of_the_mean_size": 9.1, "mean_absolute_difference_in_changes_between_members_as_percent_of_their_mean_size": 9.7}, "ωB97M(2) against ωB97M-V": {"on_each_member's_sign": {"agree": 3, "disagree": 0}, "on_each_pair's_order": {"agree": 3, "disagree": 0}, "mean_difference": 4.03, "mean_absolute_difference_as_percent_of_the_mean_size": 1.3, "mean_absolute_difference_in_changes_between_members_as_percent_of_their_mean_size": 7.7}}}, {"quantity": "the length of the bond that breaks, in Å", "methods_and_checks": ["Relaxed in PBE0-D3(BJ), in the DFT code. On 33 measured gas-phase bond lengths, PBE0-D3(BJ) is off by a mean of 0.009 Å (0.5%), and passes the marks that were set beforehand."], "members": [{"member": "HfCp2(NEt2)2", "PBE0-D3(BJ)": 2.085}, {"member": "HfCp(NEt2)3", "PBE0-D3(BJ)": 2.058}, {"member": "Hf(NEt2)4", "PBE0-D3(BJ)": 2.05}]}]}